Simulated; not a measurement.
{"formula": "DyMo2SbO9", "space_group": "C2/c", "property": "effective masses", "method": {"name": "r²SCAN without spin–orbit coupling or phonons, as the bare bands' conductivity masses, averaged over each edge's carriers at 300 K", "program": "Our DFT code and BoltzTraP2 26.3.1"}, "notes": ["A carrier's mass is the harmonic mean over directions.", "The distance to the next band is the least at one k-point, among the states within 0.1 eV of the edge.", "A density-of-states mass gives the effective density of states at 300 K, and can lie under the conductivity mass where a band isn't parabolic.", "Real 4f levels, which are left out, can lie within the gap, and then take the place of a band edge.", "Coordinates of k are in the reciprocal axes of the conventional cell.", "The remaining notes are on the crystal's structure and ground state.", "Dy is calculated as trivalent, with its 4f electrons held in the core, so their moment and levels are left out. Its PAW file is pslibrary's, regenerated with an added f projector that was set by agreement with VASP.", "The gap in r²SCAN is usually too narrow, but the 4f levels that are left out, above all Pr's and Tb's, can really lie inside a wide gap, and make the real one narrower still.", "The ground state's values with spin–orbit coupling are our DFT code's without it, plus the changes that VASP finds in r²SCAN, since our DFT code can't add it with our PAW files that hold 4f electrons in the core."], "caution": "Some of these results are doubtful; see the notes after them.", "values": {"electron_mass_mₑ": 2.7, "electron_masses_by_direction_mₑ": {"at 10° from [10−1]": 2.0, "along b": 3.3, "at 3° from [101]": 3.4}, "electron_density_of_states_mass_mₑ": 3.3, "effective_density_of_conduction_states_at_300_K_per_cm3": 1.5e+20, "conduction_bottom_at": "near k = (0.42, 0, 0.08)", "distance_to_the_next_conduction_band_eV": 0.03, "hole_mass_mₑ": 13, "hole_masses_by_direction_mₑ": {"at 18° from a": 6.5, "at 18° from the normal to the ab plane": 17, "along b": 50}, "hole_density_of_states_mass_mₑ": 8.5, "effective_density_of_valence_states_at_300_K_per_cm3": 6.2e+20, "valence_top_at": "Γ", "distance_to_the_next_valence_band_eV": 0.0}, "structure": {"cell": {"a": 12.901, "b": 14.098, "c": 10.708, "beta": 123.9}, "sites": [["Dy", "4e", 0, 0.1259, 0.25], ["Dy", "4e", 0, 0.6712, 0.25], ["Mo", "8f", 0.1533, 0.1066, 0.0266], ["Mo", "8f", 0.2462, 0.1882, 0.6956], ["Sb", "8f", 0.1352, 0.4821, 0.5345], ["O", "8f", 0.0183, 0.4416, 0.6012], ["O", "8f", 0.0808, 0.0143, 0.8988], ["O", "8f", 0.0831, 0.2141, 0.9339], ["O", "8f", 0.1175, 0.2625, 0.2725], ["O", "8f", 0.1339, 0.0881, 0.1757], ["O", "8f", 0.1401, 0.1651, 0.5042], ["O", "8f", 0.1785, 0.2693, 0.7545], ["O", "8f", 0.1873, 0.4085, 0.9229], ["O", "8f", 0.2135, 0.423, 0.2014]], "relaxed_in": "r²SCAN", "starting_structure": "a calculated one from the Materials Project"}, "ground_state": {"method": "r²SCAN", "program": "our DFT code", "energy_above_hull_meV_per_atom": 0, "magnetic_order_without_4f_moments": "none"}, "notes_on_the_results": {"on_the_method": {"known_error": "We have no test on bands as narrow as its holes', whose masses depend strongly on the functional, and whose real carriers often hop as small polarons."}}, "run_times": {"this_property": ["Our DFT code, r²SCAN single point with band energies, 6 runs (52 atoms, 18 k-points): from 13 s (bands at 1 k-point) to 2.4 min (bands at 320 k-points) on 16 vCPUs (AMD EPYC), summing to 9.1 min.", "BoltzTraP2, band interpolation and Boltzmann transport (52 atoms, 14 bands, 344 irreducible k-points): 4 s on 4 vCPUs (Intel Xeon).", "Together these used 2.4 vCPU-hours."]}}